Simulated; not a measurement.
{"formula": "SrPdCuZn", "space_group": "R3m", "property": "electric field gradients and quadrupole couplings", "method": {"name": "r²SCAN", "program": "our DFT code", "known_error": "In our tests on 74 crystals, 83 quadrupole couplings of various elements lay typically 10% from the measured ones, and within 25% four times in five, though small ones can be far off."}, "notes": ["The gradients are for atoms at rest. Vzz is the tensor's principal value of largest size. A coupling is the size of eQVzz/h, for the isotope's tabulated quadrupole moment Q (Stone, IAEA, INDC(NDS)-0833, 2021).", "The gradient at Pd is what is left of large parts that cancel. In our repeats of gradients over 0.3 × 10²¹ V/m² that passed our other checks, our DFT code's and VASP's sizes differed by over a quarter at 3 of 36 sites of Pd and 12 of 55 of Pt."], "caution": "Some of these results are doubtful; see the notes after them.", "structure": {"cell": {"a": 4.334, "c": 15.805}, "sites": [["Sr", "3a", 0, 0, 0], ["Pd", "3a", 0, 0, 0.1936], ["Cu", "3a", 0, 0, 0.8099], ["Zn", "3a", 0, 0, 0.5016]], "relaxed_in": "r²SCAN", "starting_structure": "a calculated one from the Alexandria database"}, "values": {"sites": {"Sr": {"Vzz_1e21_V_per_m2": -7.56, "asymmetry": 0.0, "isotope": "87Sr", "quadrupole_coupling_size_MHz": 55.8, "highest_NQR_line_MHz": 9.29}, "Pd": {"Vzz_1e21_V_per_m2": 8.09, "asymmetry": 0.0, "isotope": "105Pd", "quadrupole_coupling_size_MHz": 129, "highest_NQR_line_MHz": 38.7}, "Cu": {"Vzz_1e21_V_per_m2": 5.56, "asymmetry": 0.0, "Vzz_axis": "along c", "isotope": "63Cu", "quadrupole_coupling_size_MHz": 29.6, "highest_NQR_line_MHz": 14.8}, "Zn": {"Vzz_1e21_V_per_m2": 7.88, "asymmetry": 0.0, "isotope": "67Zn", "quadrupole_coupling_size_MHz": 23.2, "highest_NQR_line_MHz": 6.97}}}, "ground_state": {"method": "r²SCAN", "program": "our DFT code", "energy_above_hull_meV_per_atom": 23, "magnetic_order": "none"}, "notes_on_the_results": {"notes": ["By Löwdin's projections, Cu's d orbitals hold 9.80 electrons, and dxy + dx²−y² − (dxz + dyz)/2 − dz² is −0.02, with z along the axis of Vzz. These counts move charge from anions to cations, so they compare only between sites with like neighbours, and to about 0.03 electron. A positive imbalance makes Vzz more positive, but uneven p orbitals, which aren't counted, often outweigh it.", "At Sr, Pd and Zn, a coarser mesh of k-points may change the gradient by up to a quarter, or by 0.04 × 10²¹ V/m² where it is small."]}, "run_times": {"this_property": ["Our DFT code, r²SCAN single point with electric field gradients, 2 runs (4 atoms): 18 s (5,400 k-points) and 43 s (16,000 k-points) on 16 vCPUs (AMD EPYC).", "Our DFT code, r²SCAN single point (4 atoms, 2,560 k-points): 50 s on 4 vCPUs (Intel Xeon).", "Together these used 20 vCPU-minutes."]}}